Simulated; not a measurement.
{"formula": "ScZrS3", "space_group": "P2_1/m", "property": "optical response and colour of a metal", "method": {"name": "r²SCAN", "program": "dft", "known_error": "In our tests on 21 metals, its reflectance near 633 nm missed the measured one by 4 percentage points in the median, but by 19 to 28 in copper, TiN and AuAl₂, and in an earlier test by 38 in VN."}, "notes": ["The spectrum is that of independent particles, without local fields or spin–orbit coupling. The free electrons' damping isn't calculated, but taken as 0.1 eV. The transitions between bands are smeared by 0.1 eV, and their lifetimes, which would smooth peaks and dips, are left out.", "A reflectance is a flat surface's at normal incidence, and the colour is that of its mirror reflection in daylight. They and ε are means over polarisations. The film is free-standing and has that mean ε, and the sunlight is AM1.5G. The sphere is far smaller than the wavelength, and a value for a range is a mean over photon energy. The dip is the lowest clear local minimum from 390 to 750 nm, and its place is only rough.", "The lowest plasmon is taken as the first energy at which ε₁ rises through zero with an ε₂ under 2, or under 5 if that zero is sharp. The strongest peak of energy loss can lie far higher. Over 8 eV ε₁ often grazes zero, so the plasmon can be many eV wide, and another zero could have counted. Its energy hasn't been tested against measurement."], "values": {"unscreened_plasma_energy_of_free_electrons_eV": 2.51, "least_unscreened_plasma_energy_over_polarisations_eV": 1.13, "polarisation_of_plasmon_and_onset": "in the direction in which the crystal conducts best", "lowest_plasmon_eV": 19.36, "interband_onset_eV": null, "reflectance_percent": {"450 nm": 29, "550 nm": 21, "633 nm": 16, "650 nm": 15}, "permittivity_at_633_nm": {"ε1": 4.8, "ε2": 1.5}, "dip_in_reflectance": {"wavelength_nm": 710, "reflectance_percent": 14}, "interband_ε2": {"0.5 eV": 9.8, "0.75 eV": 17, "1 eV": 7.8, "1.25 eV": 5.1, "1.5 eV": 2.4, "2 eV": 1.3, "3 eV": 6.9, "5 eV": 7.3}, "colour_CIELAB": {"L*": 53, "a*": -3, "b*": -13, "C*": 14}, "sunlight_absorbed_by_an_opaque_piece_percent": 70, "daylight_through_a_10_nm_film_percent": 77, "width_of_hyperbolic_range_eV": 0.26, "absorption_of_a_small_sphere_in_water_um2_per_um3": {"400 to 700 nm": 6.1, "700 to 1350 nm": 13}, "mean_interband_ε2_from_800_to_2500_nm": 9.0}, "structure": {"cell": {"a": 6.466, "b": 3.659, "c": 9.251, "beta": 102.42}, "sites": [["Sc", "2e", 0.2311, 0.25, 0.4809], ["Zr", "2e", 0.3646, 0.25, 0.8471], ["S", "2e", 0.5478, 0.25, 0.3434], ["S", "2e", 0.7428, 0.25, 0.9926], ["S", "2e", 0.9867, 0.25, 0.6685]], "relaxed_in": "r²SCAN", "starting_structure": "a calculated one from the Alexandria database"}, "ground_state": {"method": "r²SCAN", "program": "dft", "energy_above_hull_meV_per_atom": 70, "magnetic_order": "none"}, "notes_on_the_results": {"notes": ["The free electrons' plasma energy is 2.51 eV (3.6 along b, 2.1 nearly perpendicular to the bc plane and 1.1 at 6° from c). The plasmon is given for light polarised in the direction in which the crystal conducts best. That polarisation's ε₁ first rises through zero at 1.55 eV, but with an ε₂ of 2.9 that is too damped to count as a plasmon. With such a loss a zero counts only if its width is under a fifth of its energy, and this one's width is 0.59 eV. The lowest zero that is sharp, or has little loss, is the plasmon at 19.36 eV.", "Up to 8 eV, the mean ε₂ of the transitions between bands has local peaks of 18 at 0.7 eV, 7.0 at 3.3 eV and 7.6 at 5.2 eV. For light polarised in the direction in which the crystal conducts best, the ε₂ of the transitions between bands is already over 1 at 0.3 eV, the lowest energy that is looked at, so no onset is given. A clear window, in which it stays under 1 just above the plasmon, is looked for only where the plasmon lies under 5 eV.", "At 633 nm, depending on the polarisation, the reflectance runs from 12 to 18%, a contrast of 6 points.", "Between 0.5 and 5 eV, a small sphere of it in water absorbs with its most prominent peak at 1.37 eV, where its cross-section for each volume is 22 μm² per μm³ and ε is −2.3 + 4.0i for the polarisation that absorbs most. By 5 eV that cross-section has risen further, to 30. The sphere's plasmon needs ε₁ near −3.5 and a small ε₂.", "From 0.3 eV, the lowest energy that is looked at, to 0.56 eV the crystal is hyperbolic: ε₁ is negative for one polarisation and positive for another, and in both larger in size than ε₂. The loss matters least at 0.36 eV, where ε is −86 + 30i along b and 23 + 8.5i nearly perpendicular to the ab plane. Its upper end is set by the positive ε₁, and just beyond it ε is 30 + 32i nearly perpendicular to the ab plane."]}, "run_times": {"this_property": ["r²SCAN single point with independent-particle optics (10 atoms, 294 k-points, 147-point k-mesh for the optics, 123 bands, k·p interpolation between the k-points): 36 s on 16 vCPUs (AMD EPYC)."]}}